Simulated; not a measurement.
{"material": "amorphous Sc₀.₆La₀.₄O₁.₅ on Si", "family": "amorphous insulators on silicon, germanium and other cubic channels", "design": {"channel": "Si", "host": "Sc", "guest": "La", "share": 0.4, "nitrogen": 0}, "what": "one periodic stack of amorphous Sc₀.₆La₀.₄O₁.₅ and Si(001), with two interfaces", "formula": "La18Sc26O82Si88", "method": "A stack is periodic, with two abrupt interfaces on Si(001), and has no native oxide, interlayer, hydrogen or fixed charge. The insulator has just enough extra anions to take the electrons of the faces' cut bonds. The insulator was melted and quenched between the faces by the learned potential PET-MAD, with every mass set to 25 u, under restraints that keep the channel whole, its back bonds free of anions, the anions apart and the film unpolarised. Then r²SCAN relaxed it for up to about eight steps at one k-point, with the channel's inner planes held, and lined up the two sides by the potentials at their atoms. The insulator's edges are medians over 6 cells of the glass alone, which PET-MAD quenched and r²SCAN relaxed. They are from PBE0 with 1/ε∞ of exact exchange, in one snapshot of PET-MAD's zero-point and 300 K vibrations. The channel's edges are HSE06's at r²SCAN's lattice, with the valence edge raised as spin–orbit coupling raises r²SCAN's. The code is our DFT code, but for the channel's lattice and spin–orbit shift and the glass's ε∞, which are VASP's.", "check_against_measurements": {"summary": "This method failed its check, against internal photoemission from one group on 12 channels and photoemission from seven groups on silicon. Between channels, a change in the insulator's conduction edge over the channel's valence edge was 0.68 eV off (root mean square), where 0.5 was allowed and predicting no change gives 0.70. A change of insulator was 0.69 eV off for electrons, against 0.64, and 0.87 for holes, against 0.92. Without silica, both were about twice as far off as predicting no change. Against internal photoemission, the conduction edges of insulators other than silica lay 0.5 eV too low on silicon, on average, and 0.5 eV too high on germanium. Barriers for holes were 0.7 eV too high on average, and Al₂O₃'s and HfO₂'s on silicon 0.9 to 2.3 eV too high. Nine of the alloy channels weren't compared, SiGe among them. The channel's gap, which the barrier for electrons subtracts, is unchecked, as are the density, the permittivity and the bonds.", "properties": {}}, "caveats": ["The potential feels no long-range field, and it sets where the ions near the interface end up, and so the interface's dipole. Melting eight pairs again in r²SCAN moved their mean barriers by up to 0.7 eV, and the standard errors leave that out.", "A stack has a gap if r²SCAN gives it over 0.3 eV at its one k-point. The others are averaged in, and the mean is unsound if they are the majority.", "By our own rule, a cell is partly crystallised if its cations' strongest Bragg peak is over half a perfect crystal's. Glassy ones have 0.15 to 0.4 of it, and some lie between.", "The hybrid's gaps of these glasses can miss those of real films by about 2 eV either way. Silica's is 9.9 eV against a measured 8.9 (Afanas'ev and Stesmans, 2000)."], "against_photoemission": "This very pair wasn't compared. In the check's LaScO₃ on Si, the insulator's conduction edge over the channel's valence edge is 0.18 eV below one group's measured value, and the barrier for holes is within 0.1 eV of what follows from that group's gap of the insulator. This design may miss by another amount.", "this_stack": {"electron_barrier_ev": 1.457, "hole_barrier_ev": 3.044, "r2scan_gap_at_one_k_point_ev": 1.195}, "mean_of_all_stacks": {"electron_barrier_ev": 1.966, "hole_barrier_ev": 2.535, "percent_with_a_gap": 90.0}, "partly_crystallised": false, "strongest_bragg_peak_of_the_cations": 0.208, "mean_atom_of_the_channel_faces": {"bonds_to_insulator_anions": 2.062, "bonds_to_insulator_cations": 0.0, "bonds_along_the_face": 0.0, "share_with_under_four_bonds": 0.0}, "largest_force_left_ev_angstrom": 0.028, "quench_ps": 13.8, "structure_from_learned_potential": {"lattice_angstrom": [[10.88, 0.0, 0.0], [0.0, 10.88, 0.0], [0.0, 0.0, 32.337]], "sites_fractional": [["Si", 0.0327, 0.0216, 0.4236], ["Si", 0.2313, 0.2347, 0.4167], ["Si", 0.9835, 0.4895, 0.418], ["Si", 0.2766, 0.7804, 0.4193], ["Si", 0.4835, 0.987, 0.4196], ["Si", 0.7696, 0.2882, 0.4275], ["Si", 0.5325, 0.5323, 0.4236], ["Si", 0.7488, 0.7287, 0.4178], ["Si", 0.1244, 0.3785, 0.3774], ["Si", 0.3757, 0.125, 0.3766], ["Si", 0.128, 0.8799, 0.3778], ["Si", 0.3817, 0.6289, 0.3806], ["Si", 0.6279, 0.3802, 0.3808], ["Si", 0.8735, 0.1291, 0.3863], ["Si", 0.6316, 0.8771, 0.3808], ["Si", 0.8776, 0.6219, 0.3737], ["Si", 0.9965, 0.2478, 0.3381], ["Si", 0.2512, 0.0017, 0.3349], ["Si", 0.0034, 0.7532, 0.3359], ["Si", 0.2544, 0.5037, 0.3376], ["Si", 0.5029, 0.2541, 0.3375], ["Si", 0.7547, 0.0049, 0.3393], ["Si", 0.5045, 0.7538, 0.3372], ["Si", 0.7478, 0.4977, 0.3349], ["Si", 0.125, 0.125, 0.2944], ["Si", 0.375, 0.375, 0.2944], ["Si", 0.125, 0.625, 0.2944], ["Si", 0.375, 0.875, 0.2944], ["Si", 0.625, 0.125, 0.2944], ["Si", 0.875, 0.375, 0.2944], ["Si", 0.625, 0.625, 0.2944], ["Si", 0.875, 0.875, 0.2944], ["Si", 0.0, 0.0, 0.2523], ["Si", 0.25, 0.25, 0.2523], ["Si", 0.0, 0.5, 0.2523], ["Si", 0.25, 0.75, 0.2523], ["Si", 0.5, 0.0, 0.2523], ["Si", 0.75, 0.25, 0.2523], ["Si", 0.5, 0.5, 0.2523], ["Si", 0.75, 0.75, 0.2523], ["Si", 0.125, 0.375, 0.2103], ["Si", 0.375, 0.125, 0.2103], ["Si", 0.125, 0.875, 0.2103], ["Si", 0.375, 0.625, 0.2103], ["Si", 0.625, 0.375, 0.2103], ["Si", 0.875, 0.125, 0.2103], ["Si", 0.625, 0.875, 0.2103], ["Si", 0.875, 0.625, 0.2103], ["Si", 0.0, 0.25, 0.1682], ["Si", 0.25, 0.0, 0.1682], ["Si", 0.0, 0.75, 0.1682], ["Si", 0.25, 0.5, 0.1682], ["Si", 0.5, 0.25, 0.1682], ["Si", 0.75, 0.0, 0.1682], ["Si", 0.5, 0.75, 0.1682], ["Si", 0.75, 0.5, 0.1682], ["Si", 0.125, 0.125, 0.1262], ["Si", 0.375, 0.375, 0.1262], ["Si", 0.125, 0.625, 0.1262], ["Si", 0.375, 0.875, 0.1262], ["Si", 0.625, 0.125, 0.1262], ["Si", 0.875, 0.375, 0.1262], ["Si", 0.625, 0.625, 0.1262], ["Si", 0.875, 0.875, 0.1262], ["Si", 0.0075, 0.996, 0.0838], ["Si", 0.2438, 0.2526, 0.0839], ["Si", 0.001, 0.5039, 0.082], ["Si", 0.2459, 0.7499, 0.083], ["Si", 0.5098, 0.9947, 0.0843], ["Si", 0.7479, 0.2489, 0.0847], ["Si", 0.5011, 0.4976, 0.0831], ["Si", 0.7532, 0.7472, 0.0816], ["Si", 0.1221, 0.3783, 0.0381], ["Si", 0.3732, 0.1173, 0.048], ["Si", 0.1165, 0.8636, 0.0382], ["Si", 0.3725, 0.6217, 0.0415], ["Si", 0.6215, 0.3659, 0.0405], ["Si", 0.8831, 0.1299, 0.0455], ["Si", 0.6367, 0.8777, 0.0377], ["Si", 0.8831, 0.6294, 0.0364], ["Si", 0.9776, 0.266, 0.9982], ["Si", 0.2774, 0.9731, 0.0057], ["Si", 0.9586, 0.7727, 0.9807], ["Si", 0.2711, 0.4771, 0.9957], ["Si", 0.4636, 0.252, 0.0023], ["Si", 0.7849, 0.0019, 0.9991], ["Si", 0.4843, 0.7633, 0.0018], ["Si", 0.7691, 0.4736, 0.0004], ["Sc", 0.9074, 0.5547, 0.6906], ["O", 0.306, 0.0981, 0.529], ["Sc", 0.0011, 0.7528, 0.7635], ["O", 0.3138, 0.5691, 0.7956], ["O", 0.2348, 0.5456, 0.5482], ["O", 0.7948, 0.8048, 0.6057], ["Sc", 0.647, 0.9252, 0.6203], ["Sc", 0.4068, 0.475, 0.7515], ["O", 0.5705, 0.0911, 0.8875], ["O", 0.2944, 0.1776, 0.8917], ["O", 0.0266, 0.203, 0.9565], ["O", 0.7049, 0.1088, 0.6335], ["O", 0.9853, 0.0991, 0.5887], ["O", 0.2999, 0.9126, 0.6919], ["O", 0.7316, 0.6283, 0.8708], ["La", 0.228, 0.1881, 0.8214], ["O", 0.8902, 0.7697, 0.8152], ["O", 0.2162, 0.7343, 0.4629], ["Sc", 0.0774, 0.1039, 0.6448], ["O", 0.795, 0.2067, 0.8785], ["O", 0.7515, 0.9891, 0.8357], ["Sc", 0.3366, 0.3509, 0.9118], ["O", 0.5639, 0.5046, 0.7951], ["O", 0.4939, 0.308, 0.7507], ["O", 0.1266, 0.1647, 0.7037], ["O", 0.4408, 0.6869, 0.8622], ["O", 0.7073, 0.9928, 0.5596], ["La", 0.1252, 0.002, 0.5383], ["Sc", 0.4052, 0.0515, 0.9151], ["Sc", 0.1531, 0.9785, 0.7285], ["O", 0.6385, 0.0323, 0.7607], ["La", 0.6241, 0.1468, 0.821], ["O", 0.5003, 0.3968, 0.8914], ["O", 0.039, 0.1201, 0.848], ["Sc", 0.9297, 0.9609, 0.8265], ["Sc", 0.3172, 0.7376, 0.7077], ["O", 0.5217, 0.0589, 0.4609], ["O", 0.1329, 0.1312, 0.4342], ["Sc", 0.3127, 0.9022, 0.6293], ["O", 0.4798, 0.4935, 0.4686], ["O", 0.7223, 0.255, 0.7061], ["O", 0.0197, 0.9505, 0.4681], ["La", 0.4304, 0.1614, 0.5888], ["Sc", 0.4433, 0.587, 0.6362], ["O", 0.2978, 0.7032, 0.6418], ["O", 0.0758, 0.7691, 0.9472], ["O", 0.51, 0.6989, 0.9569], ["O", 0.2492, 0.5099, 0.9464], ["O", 0.7264, 0.8981, 0.6793], ["O", 0.644, 0.6309, 0.435], ["O", 0.0265, 0.9468, 0.7735], ["La", 0.646, 0.7049, 0.7086], ["O", 0.7436, 0.3033, 0.5751], ["O", 0.457, 0.3048, 0.6423], ["O", 0.2933, 0.2953, 0.458], ["O", 0.5044, 0.0611, 0.6949], ["Sc", 0.6814, 0.0742, 0.7016], ["O", 0.7381, 0.0804, 0.9591], ["La", 0.2998, 0.7922, 0.8172], ["O", 0.9001, 0.9158, 0.981], ["Sc", 0.7484, 0.0048, 0.9009], ["Sc", 0.0856, 0.3309, 0.7318], ["O", 0.699, 0.502, 0.9567], ["O", 0.158, 0.6692, 0.8577], ["O", 0.368, 0.3615, 0.9857], ["O", 0.4473, 0.5743, 0.6989], ["O", 0.4673, 0.9394, 0.8144], ["Sc", 0.9279, 0.2811, 0.841], ["O", 0.2769, 0.4012, 0.8543], ["Sc", 0.902, 0.8263, 0.6616], ["O", 0.8366, 0.7695, 0.4564], ["O", 0.4884, 0.1919, 0.9566], ["O", 0.8806, 0.7352, 0.7171], ["O", 0.7059, 0.2786, 0.4718], ["O", 0.7546, 0.5231, 0.7367], ["O", 0.0803, 0.3179, 0.7965], ["O", 0.9909, 0.6691, 0.647], ["O", 0.0056, 0.7751, 0.5292], ["O", 0.258, 0.3836, 0.7305], ["O", 0.4652, 0.7863, 0.744], ["La", 0.6438, 0.4229, 0.5235], ["O", 0.7572, 0.5474, 0.6544], ["La", 0.6252, 0.8073, 0.8363], ["Sc", 0.1386, 0.5039, 0.821], ["O", 0.2589, 0.046, 0.9624], ["La", 0.6707, 0.2892, 0.9284], ["La", 0.9588, 0.6936, 0.886], ["O", 0.4862, 0.2801, 0.5319], ["Sc", 0.4454, 0.5127, 0.8426], ["O", 0.884, 0.3874, 0.4338], ["La", 0.2624, 0.5141, 0.4847], ["La", 0.8143, 0.5436, 0.8081], ["Sc", 0.7004, 0.6368, 0.6044], ["La", 0.1201, 0.6702, 0.5895], ["O", 0.4696, 0.9569, 0.6057], ["O", 0.8627, 0.36, 0.9843], ["O", 0.9668, 0.461, 0.8539], ["O", 0.2933, 0.0631, 0.7625], ["Sc", 0.4616, 0.9712, 0.7501], ["O", 0.3774, 0.8665, 0.9868], ["O", 0.0418, 0.5623, 0.4574], ["Sc", 0.0263, 0.7528, 0.4705], ["O", 0.0352, 0.9495, 0.6727], ["O", 0.0198, 0.5706, 0.7752], ["O", 0.2487, 0.0915, 0.626], ["Sc", 0.8008, 0.1327, 0.5813], ["La", 0.2963, 0.7227, 0.9231], ["Sc", 0.6789, 0.6724, 0.9284], ["O", 0.9302, 0.9195, 0.8877], ["O", 0.9922, 0.4006, 0.6877], ["La", 0.788, 0.82, 0.5288], ["O", 0.6588, 0.8482, 0.9035], ["O", 0.2936, 0.9116, 0.8894], ["Sc", 0.4139, 0.182, 0.4889], ["O", 0.851, 0.7083, 0.9495], ["O", 0.7833, 0.3152, 0.8004], ["O", 0.3805, 0.8816, 0.4318], ["O", 0.5637, 0.5071, 0.5979], ["O", 0.1851, 0.7801, 0.7484], ["La", 0.6695, 0.3457, 0.6418], ["Sc", 0.673, 0.3626, 0.7514], ["La", 0.3569, 0.2122, 0.6973], ["O", 0.1914, 0.8651, 0.584], ["O", 0.5673, 0.7266, 0.6388], ["O", 0.7266, 0.6283, 0.543], ["La", 0.0872, 0.0372, 0.9196]]}, "structure_after_r2scan": {"lattice_angstrom": [[10.88, 0.0, 0.0], [0.0, 10.88, 0.0], [0.0, 0.0, 32.337]], "sites_fractional": [["Si", 0.0312, 0.0217, 0.4227], ["Si", 0.2262, 0.2366, 0.4166], ["Si", 0.9818, 0.4888, 0.4182], ["Si", 0.2741, 0.7802, 0.4195], ["Si", 0.4791, 0.9871, 0.4202], ["Si", 0.7688, 0.2888, 0.4271], ["Si", 0.5285, 0.533, 0.4234], ["Si", 0.7444, 0.728, 0.4175], ["Si", 0.1218, 0.3795, 0.3768], ["Si", 0.3738, 0.1269, 0.3773], ["Si", 0.1273, 0.8802, 0.3775], ["Si", 0.379, 0.6297, 0.3806], ["Si", 0.6264, 0.3813, 0.3812], ["Si", 0.8717, 0.1292, 0.3865], ["Si", 0.6291, 0.8789, 0.3814], ["Si", 0.8755, 0.6222, 0.374], ["Si", 0.9951, 0.2468, 0.3378], ["Si", 0.2516, 0.0024, 0.3348], ["Si", 0.0025, 0.7525, 0.3359], ["Si", 0.2537, 0.5034, 0.3372], ["Si", 0.5027, 0.2541, 0.3376], ["Si", 0.7537, 0.0044, 0.3391], ["Si", 0.504, 0.7539, 0.3373], ["Si", 0.747, 0.4972, 0.3349], ["Si", 0.125, 0.125, 0.2944], ["Si", 0.375, 0.375, 0.2944], ["Si", 0.125, 0.625, 0.2944], ["Si", 0.375, 0.875, 0.2944], ["Si", 0.625, 0.125, 0.2944], ["Si", 0.875, 0.375, 0.2944], ["Si", 0.625, 0.625, 0.2944], ["Si", 0.875, 0.875, 0.2944], ["Si", 0.0, 0.0, 0.2523], ["Si", 0.25, 0.25, 0.2523], ["Si", 0.0, 0.5, 0.2523], ["Si", 0.25, 0.75, 0.2523], ["Si", 0.5, 0.0, 0.2523], ["Si", 0.75, 0.25, 0.2523], ["Si", 0.5, 0.5, 0.2523], ["Si", 0.75, 0.75, 0.2523], ["Si", 0.125, 0.375, 0.2103], ["Si", 0.375, 0.125, 0.2103], ["Si", 0.125, 0.875, 0.2103], ["Si", 0.375, 0.625, 0.2103], ["Si", 0.625, 0.375, 0.2103], ["Si", 0.875, 0.125, 0.2103], ["Si", 0.625, 0.875, 0.2103], ["Si", 0.875, 0.625, 0.2103], ["Si", 0.0, 0.25, 0.1682], ["Si", 0.25, 0.0, 0.1682], ["Si", 0.0, 0.75, 0.1682], ["Si", 0.25, 0.5, 0.1682], ["Si", 0.5, 0.25, 0.1682], ["Si", 0.75, 0.0, 0.1682], ["Si", 0.5, 0.75, 0.1682], ["Si", 0.75, 0.5, 0.1682], ["Si", 0.125, 0.125, 0.1262], ["Si", 0.375, 0.375, 0.1262], ["Si", 0.125, 0.625, 0.1262], ["Si", 0.375, 0.875, 0.1262], ["Si", 0.625, 0.125, 0.1262], ["Si", 0.875, 0.375, 0.1262], ["Si", 0.625, 0.625, 0.1262], ["Si", 0.875, 0.875, 0.1262], ["Si", 0.0063, 0.9959, 0.0841], ["Si", 0.2436, 0.2526, 0.0844], ["Si", 0.9998, 0.5041, 0.0822], ["Si", 0.2448, 0.7502, 0.0833], ["Si", 0.5093, 0.9945, 0.0847], ["Si", 0.7473, 0.249, 0.085], ["Si", 0.5006, 0.4967, 0.0833], ["Si", 0.7526, 0.7469, 0.0817], ["Si", 0.1198, 0.3759, 0.0388], ["Si", 0.37, 0.1151, 0.0489], ["Si", 0.1128, 0.8621, 0.0384], ["Si", 0.3701, 0.6201, 0.0424], ["Si", 0.6183, 0.3626, 0.0407], ["Si", 0.8806, 0.1286, 0.0459], ["Si", 0.6343, 0.8764, 0.0378], ["Si", 0.8782, 0.6264, 0.0365], ["Si", 0.9746, 0.264, 0.9987], ["Si", 0.2728, 0.9724, 0.0069], ["Si", 0.9558, 0.7704, 0.9831], ["Si", 0.2691, 0.4749, 0.9972], ["Si", 0.4598, 0.2487, 0.0034], ["Si", 0.7823, 0.0005, 0.9998], ["Si", 0.4794, 0.7621, 0.0028], ["Si", 0.7647, 0.4698, 0.001], ["Sc", 0.8957, 0.548, 0.6916], ["O", 0.2921, 0.1002, 0.5291], ["Sc", 0.9893, 0.7466, 0.7643], ["O", 0.3019, 0.5611, 0.7952], ["O", 0.2259, 0.5482, 0.5502], ["O", 0.7863, 0.7958, 0.6065], ["Sc", 0.6382, 0.9178, 0.6204], ["Sc", 0.3932, 0.468, 0.7508], ["O", 0.5614, 0.0879, 0.8883], ["O", 0.288, 0.1756, 0.8917], ["O", 0.0236, 0.2014, 0.9568], ["O", 0.6975, 0.1021, 0.6345], ["O", 0.9752, 0.0966, 0.5897], ["O", 0.2905, 0.9086, 0.6938], ["O", 0.7232, 0.6241, 0.8724], ["La", 0.2177, 0.1804, 0.8221], ["O", 0.8771, 0.7642, 0.816], ["O", 0.2128, 0.7329, 0.4631], ["Sc", 0.0675, 0.097, 0.6453], ["O", 0.7865, 0.2033, 0.8796], ["O", 0.7417, 0.9867, 0.8358], ["Sc", 0.3257, 0.3498, 0.9118], ["O", 0.5552, 0.5052, 0.795], ["O", 0.4776, 0.3007, 0.7556], ["O", 0.1137, 0.1573, 0.7049], ["O", 0.4282, 0.6822, 0.862], ["O", 0.6997, 0.9842, 0.561], ["La", 0.112, 0.0021, 0.5372], ["Sc", 0.3956, 0.0493, 0.9162], ["Sc", 0.1412, 0.971, 0.729], ["O", 0.6269, 0.0249, 0.7609], ["La", 0.6077, 0.14, 0.8209], ["O", 0.4897, 0.392, 0.8907], ["O", 0.0284, 0.1142, 0.8488], ["Sc", 0.9191, 0.9549, 0.8276], ["Sc", 0.3058, 0.7324, 0.7078], ["O", 0.5144, 0.0583, 0.462], ["O", 0.1303, 0.1315, 0.4347], ["Sc", 0.3031, 0.902, 0.6305], ["O", 0.4753, 0.4937, 0.4687], ["O", 0.702, 0.2507, 0.707], ["O", 0.0156, 0.9498, 0.4671], ["La", 0.4209, 0.1569, 0.5878], ["Sc", 0.4307, 0.5859, 0.635], ["O", 0.2875, 0.7046, 0.642], ["O", 0.0706, 0.7665, 0.9479], ["O", 0.5036, 0.6977, 0.9578], ["O", 0.2442, 0.5088, 0.948], ["O", 0.7159, 0.8912, 0.68], ["O", 0.6395, 0.6316, 0.4355], ["O", 0.0219, 0.9379, 0.776], ["La", 0.6332, 0.6976, 0.7088], ["O", 0.7319, 0.2969, 0.5759], ["O", 0.4468, 0.2955, 0.6427], ["O", 0.2838, 0.2999, 0.4584], ["O", 0.4927, 0.0532, 0.6957], ["Sc", 0.6694, 0.0682, 0.7018], ["O", 0.7336, 0.0765, 0.9594], ["La", 0.2885, 0.7889, 0.8171], ["O", 0.8984, 0.9153, 0.9821], ["Sc", 0.7378, 0.0029, 0.9011], ["Sc", 0.075, 0.3238, 0.7322], ["O", 0.6941, 0.4988, 0.9573], ["O", 0.1467, 0.667, 0.8574], ["O", 0.3656, 0.3594, 0.9867], ["O", 0.4372, 0.5684, 0.6979], ["O", 0.4583, 0.9358, 0.8155], ["Sc", 0.9174, 0.2753, 0.8416], ["O", 0.2644, 0.4003, 0.8556], ["Sc", 0.8918, 0.8185, 0.6621], ["O", 0.8319, 0.7677, 0.4566], ["O", 0.4841, 0.1861, 0.9581], ["O", 0.8694, 0.729, 0.7179], ["O", 0.7061, 0.2773, 0.4717], ["O", 0.7431, 0.5176, 0.7376], ["O", 0.0715, 0.3128, 0.7968], ["O", 0.9812, 0.6604, 0.6479], ["O", 0.9987, 0.7754, 0.5286], ["O", 0.2463, 0.3795, 0.7282], ["O", 0.4529, 0.7791, 0.7453], ["La", 0.6358, 0.4161, 0.5229], ["O", 0.7442, 0.5432, 0.6559], ["La", 0.6162, 0.8012, 0.8367], ["Sc", 0.127, 0.4995, 0.8215], ["O", 0.2529, 0.0442, 0.9633], ["La", 0.6602, 0.2873, 0.9285], ["La", 0.9497, 0.6903, 0.8876], ["O", 0.4754, 0.2772, 0.5313], ["Sc", 0.4339, 0.5083, 0.842], ["O", 0.8841, 0.3862, 0.4346], ["La", 0.2586, 0.5156, 0.4858], ["La", 0.8027, 0.5383, 0.8094], ["Sc", 0.6902, 0.6293, 0.6049], ["La", 0.1085, 0.6743, 0.5892], ["O", 0.4607, 0.9528, 0.6066], ["O", 0.8615, 0.3596, 0.9849], ["O", 0.9563, 0.4555, 0.8542], ["O", 0.2817, 0.0534, 0.7641], ["Sc", 0.4498, 0.9643, 0.7503], ["O", 0.372, 0.865, 0.9881], ["O", 0.0408, 0.5605, 0.458], ["Sc", 0.0218, 0.7521, 0.4693], ["O", 0.0255, 0.9422, 0.6736], ["O", 0.0075, 0.5652, 0.7759], ["O", 0.2425, 0.092, 0.6298], ["Sc", 0.7909, 0.1268, 0.582], ["La", 0.2889, 0.7205, 0.924], ["Sc", 0.6729, 0.6712, 0.9301], ["O", 0.9201, 0.9141, 0.8881], ["O", 0.9738, 0.3903, 0.6896], ["La", 0.7794, 0.8107, 0.5289], ["O", 0.6494, 0.8449, 0.9035], ["O", 0.281, 0.9094, 0.8904], ["Sc", 0.4017, 0.1805, 0.488], ["O", 0.8443, 0.7085, 0.9513], ["O", 0.7712, 0.3102, 0.801], ["O", 0.3778, 0.8806, 0.4331], ["O", 0.5522, 0.5023, 0.5983], ["O", 0.1729, 0.7714, 0.748], ["La", 0.6574, 0.3397, 0.642], ["Sc", 0.659, 0.3588, 0.7528], ["La", 0.3442, 0.2036, 0.6967], ["O", 0.1786, 0.8729, 0.5857], ["O", 0.557, 0.7226, 0.6384], ["O", 0.7194, 0.6191, 0.5437], ["La", 0.0779, 0.0303, 0.9214]]}, "definitions": "The barrier for holes is the channel's valence edge less the insulator's, and that for electrons is the insulator's conduction edge less the channel's. By our own rule, the glass's valence edge passes over one filled level for every 20 anions, which in oxides usually puts it 0.2 to 0.7 eV under the highest, and with nitrogen can put it further. Its conduction edge passes over up to as many empty levels that are spread over fewer than ten atoms.", "run_times": ["r²SCAN and HSE06 on the channel's crystal in our DFT code (8 atoms): 26 s on 16 vCPUs (Intel Xeon).", "melt, quench and vibrations of the glass with PET-MAD, 6 runs (100 atoms): 1,692 to 2,012 s each on 4 vCPUs (AMD EPYC).", "r²SCAN relaxation of the glass in our DFT code, 6 runs (100 atoms): 200 to 399 s each on 16 vCPUs (AMD EPYC, Intel Xeon).", "levels of the glass in our DFT code, once with HSE06 and twice with dielectric-dependent PBE0, 6 runs (100 atoms): 235 to 506 s each on 16 vCPUs (AMD EPYC, Intel Xeon).", "melt and quench of the insulator on the channel with PET-MAD, 10 runs (214 atoms): 553 to 5,271 s each on 16 vCPUs (AMD EPYC, Intel Xeon).", "r²SCAN relaxation of the stack in our DFT code, 10 runs (214 atoms): 145 to 315 s each on 16 vCPUs (AMD EPYC, Intel Xeon)."]}